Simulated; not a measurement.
{"formula": "MoSe2", "space_group": "P6_3/mmc", "property": "relaxed structure and ground state", "method": {"name": "LAK", "program": "VASP 6.6.1", "in_general": "The crystal is relaxed with density functional theory in VASP, a plane-wave PAW code, using LAK, a meta-GGA functional, with spin. DFT starts from a learned potential's guess (PET-MAD or PET-OMat) where that lies near the starting structure, and from the starting structure too where the guess goes far. A few collinear magnetic orders are tried wherever a moment survives, and the relaxation keeps the starting symmetry unless such an order lowers it. All this is at 0 K, for perfectly ordered crystals, without zero-point energy, spin–orbit coupling, a Hubbard U or long-range dispersion forces. VASP gives the energies, forces and stresses, and our own optimiser moves the atoms and the cell, with the stress corrected for the finite cutoff."}, "values": {"volume_Å3_per_atom": 22.39, "density_g_per_cm3": 6.28, "formation_energy_eV_per_atom": -0.666, "band_gap_eV": 1.16, "least_direct_gap_eV": 1.42, "magnetic_order": "none"}, "structure": {"cell": {"a": 3.36, "c": 13.743}, "sites": [["Mo", "2c", "1/3", "2/3", 0.25], ["Se", "4f", "1/3", "2/3", 0.6292]], "relaxed_in": "LAK", "starting_structure": "a calculated one from the Materials Project", "before_relaxation": {"space_group": "P6_3/mmc", "cell": {"a": 3.322, "c": 13.543}, "sites": [["Mo", "2c", "1/3", "2/3", 0.25], ["Se", "4f", "1/3", "2/3", 0.6278]]}}, "measured": ["Measured at an unlisted temperature: a = 3.288 Å and c = 12.900 Å (James and Lavik, Acta Crystallographica 16, 1183, 1963; COD 2310945). The relaxed volume is 11.2% larger. Only the cell is compared, since that entry's coordinates are uncertain."], "notes_on_the_results": {"notes": ["Relaxed MoSe₂: space group P6_3/mmc, 6 atoms in the primitive cell, 22.39 Å³ per atom, 6.28 g/cm³", "Neighbours: Mo has 6 Se at 2.55 Å and 6 Mo at 3.36 Å [MoSe₆ trigonal prism]. Se has 3 Mo at 2.55 Å.", "The strongest bonds, judged by their lengths, form layers, and the shortest contact between those is Se–Se at 4.05 Å.", "Formation energy: −0.666 eV per atom, from bcc Mo (space group Im-3m) and trigonal Se (space group P3_121).", "Magnetism: no moments survive from a start with parallel spins.", "Band gap (LAK): 1.16 eV, indirect, from Γ to K. The least direct gap is 1.42 eV, at K."]}, "run_times": {"this_calculation": ["VASP, LAK single point (6 atoms, 72 k-points, spin-polarised, light settings): 71 s on 4 vCPUs (AMD EPYC).", "The learned potential PET-OMat, finite-difference Hessian to precondition DFT's relaxation, 2 runs (6 atoms): 7 to 8 s each on 4 vCPUs (AMD EPYC).", "VASP, LAK relaxation, 2 runs (6 atoms): 2.6 min (72 k-points, 4 steps) and 2.8 min (243 k-points, 3 steps) on 4 vCPUs (AMD EPYC).", "VASP, LAK single point with band energies (6 atoms, 98 k-points, bands at 59 k-points): 2.8 min on 4 vCPUs (AMD EPYC).", "Together these used 38 vCPU-minutes."]}}